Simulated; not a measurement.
{"formula": "Sr6CeO8", "space_group": "Fm-3m", "property": "spin–orbit splittings at the band edges", "method": {"name": "r²SCAN with spin–orbit coupling", "program": "dft", "known_error": "In our tests on 11 semiconductors with no atom heavier than tellurium, r²SCAN's split-off energies were typically 5% under the measured ones (in Carrier and Wei, arXiv:cond-mat/0403409), while its gaps are usually too narrow, and its spin splittings have had only one test against measurement (Sakano et al., arXiv:1205.3005)."}, "notes": ["The bands, and so the gap, were made self-consistent with spin–orbit coupling, with no atom moved.", "The crystal has an inversion, which with time reversal keeps every level twofold, so no band's spins are split.", "The remaining notes are on the crystal's structure and ground state.", "The gap in r²SCAN is typically 20 to 30% too narrow, by our tests."], "values": {"r²SCAN_gap_without_the_coupling_eV": 2.89, "r²SCAN_gap_with_the_coupling_eV": 2.77, "valence_top_at": "Γ", "conduction_bottom_at": "X", "valence_spin_splitting_meV": 0, "valence_spin_splitting_coefficient_α_eV_Å": 0, "conduction_spin_splitting_meV": 0, "conduction_spin_splitting_coefficient_α_eV_Å": 0}, "structure": {"cell": {"a": 10.28}, "sites": [["Sr", "24d", 0, 0.25, 0.25], ["Ce", "4a", 0, 0, 0], ["O", "8c", 0.25, 0.25, 0.25], ["O", "24e", 0.22, 0, 0]], "relaxed_in": "r²SCAN", "starting_structure": "a calculated one from the Alexandria database"}, "ground_state": {"method": "r²SCAN", "program": "dft", "energy_above_hull_meV_per_atom": 37, "magnetic_order": "none"}, "notes_on_the_results": {"notes": ["Without the coupling, the valence edge at Γ is a threefold level. With it, the second pair of levels there lies under 1 meV lower than the first, and the third 245 meV lower. The closest fit to one threefold level has a split-off energy of 245 meV. That doesn't count as a value, since without the coupling another level lies only 289 meV beyond it, and may be among those pairs.", "Without the coupling, the conduction edge isn't a threefold level that lies clear of the other bands, so it gets no split-off energy."]}, "run_times": {"this_property": ["r²SCAN+SOC single point with band energies (15 atoms, 4×4×4 k-mesh, with a search for the band edges over many further k-points): 9 s on 16 vCPUs (AMD EPYC)."]}}